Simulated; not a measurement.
{"formula": "SeS", "space_group": "C2", "property": "band gap", "method": {"name": "HSE06, without phonons or spin–orbit coupling, but for the values that name the coupling", "program": "dft", "known_error": "In our tests on 150 semiconductors to which it gave 1 to 4 eV, HSE06 missed the measured gap by 0.3 eV on average, and was up to about 1 eV too narrow in ionic ones."}, "notes": ["HSE06's band edges were sought on its k-mesh, at points where the ground state's bands lie at or near their edges, and where its own levels pointed to a narrower gap. So a place that symmetry doesn't fix is usually taken from those bands, and is only rough.", "Coordinates of k are in the reciprocal axes of the conventional cell."], "structure": {"cell": {"a": 5.407, "b": 8.288, "c": 4.858, "beta": 94.71}, "sites": [["Se", "4c", 0.1917, 0, 0.4232], ["S", "4c", 0.171, 0.7974, 0.0883]], "relaxed_in": "r²SCAN+rVV10", "starting_structure": "a calculated one from the Alexandria database"}, "values": {"band_gap_eV": 2.41, "gap_type": "indirect", "valence_top_at": "near k = (0.45, 0, 0.01)", "conduction_bottom_at": "near k = (0.11, 0, 0)", "least_direct_gap_eV": 2.48, "least_direct_gap_at": "near k = (0.43, 0, 0.06)", "band_gap_with_spin_orbit_eV": 2.38}, "ground_state": {"method": "r²SCAN+rVV10", "program": "dft", "energy_above_hull_meV_per_atom": 46, "band_gap_eV": 1.73, "magnetic_order": "none"}, "notes_on_the_results": {"notes": ["The gap with spin–orbit coupling is HSE06's, less the 0.03 eV that the coupling takes from the gap in r²SCAN on this structure."]}, "run_times": {"this_property": ["HSE06 single point with band energies (4 atoms, 90 k-points, bands at 8 k-points): 14 s on 16 vCPUs (AMD EPYC).", "r²SCAN single point, 2 runs (4 atoms): 8 s (96 k-points) and 10 s (360 k-points) on 4 vCPUs (AMD EPYC).", "r²SCAN single point with band energies, 4 runs (4 atoms, 96 k-points): from 8 s (bands at 25 k-points) to 17 s (bands at 178 k-points) on 4 vCPUs (AMD EPYC), summing to 45 s.", "r²SCAN+SOC single point with band energies (4 atoms, 96 k-points, with a search for the band edges over many further k-points): 8 s on 16 vCPUs (AMD EPYC).", "Together these used 10 vCPU-minutes.", "Of these, the runs added for a study of the band edges with spin–orbit coupling (methods run: r²SCAN, r²SCAN+SOC) used 6.3 vCPU-minutes.", "A calculation may also rest on runs that weren't added for it."]}}